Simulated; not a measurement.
{"material": "amorphous Ge₃₃Se₆₇", "family": "infrared chalcogenide glasses", "design": {"base": "Se", "second": "Ge", "second_percent": 33, "third": null, "third_percent": 0, "fourth": null, "fourth_percent": 0}, "nominal_atomic_percent": {"Ge": 33.0, "Se": 67.0}, "method": "One cell of this glass, which learned potentials quenched from the melt and DFT then relaxed. One cell's values scatter about the glass's. The melts were cooled under a load, which was chosen to bring six trial glasses near their measured densities. So fast a quench leaves more disorder than a real glass has, and the composition may really crystallise or unmix. VASP then calculated the cells in r²SCAN+rVV10 at one k-point, without spin. A cell counts as relaxed if no force is over 0.15 eV/Å. A learned potential proposes how the ions follow a strain or a field, and directions in which it slides are pinned. That can leave one cell's modulus a fifth too high. The moduli are Voigt's averages, an upper bound. Neighbours are counted within 0.4 Å of the sum of their covalent radii but not across four-membered rings, and their means are over the atoms. The mean bond length averages each kind of bond's median. The formation energy is from the elements' crystals and molecules, whose runs had their own cutoff and k-meshes, with no correction. The electrons' responses are plain r²SCAN's. The spectrum is of independent electrons on a finer mesh, with the empty bands raised by HSE06's shift. Tauc's line is fitted where α is 100,000 to 400,000 per cm. The index is at 1550 nm, from that spectrum alone. The index leaves out the defects' absorption, below the Tauc gap or under 0.25 eV in r²SCAN. A nearly gapless cell's index can be a fifth from the others'.", "check_against_measurements": {"summary": "Against measurements on chalcogenide films and glasses, this method's mean error, and its root-mean-square error in a change, were: density 3% low and 4% (32 cases, and 1 with no value); Young's modulus 14% low and 20% (32 cases); index 7% high and 11% (18 cases); dielectric constant κ 4% high and 24% (8 cases, and 2 with no value); Tauc gap 22% low and 29% (27 cases). Over amorphous materials of all sorts, they were 1% high and 2% for 50 bond lengths, and 1% high and 13% for 53 coordination numbers. Between like materials the Tauc gap did no better than predicting no change. There were too few cases to judge dielectric constant κ. No formation energy or thermal conductivity was compared.", "properties": {"density": {"bar": "met", "least_change_taken_as_resolved": "10%"}, "Young's modulus": {"bar": "missed, with an error in a change of 20%, against a bar of 13% and 44% for predicting no change", "least_change_taken_as_resolved": "22%"}, "refractive index": {"bar": "missed, with an error in a change of 11%, against a bar of 3.5% and 22% for predicting no change", "least_change_taken_as_resolved": "13%"}, "mean bond length": {"bar": "missed, with an error in a change of 2.7% among films, against a bar of 2% and 22% for predicting no change", "least_change_taken_as_resolved": "4%"}, "mean coordination number": {"bar": "missed, with an error in a change of 13% (15% among films), against a bar of 10% and 69% for predicting no change", "least_change_taken_as_resolved": "17%"}}, "failed": {"Tauc gap, between like materials": "an error in a change of 29%, against a bar of 9% and 24% for predicting no change"}}, "atoms_in_the_cell": {"Ge": 33, "Se": 67}, "density_g_per_cm3": 4.13, "youngs_modulus_gpa": 15.455, "mean_coordination": 2.66, "mean_bond_length_angstrom": 2.381, "formation_energy_ev_per_atom": -0.177, "static_dielectric_constant": 8.365, "refractive_index": 2.518, "tauc_gap_ev": 1.3, "bulk_modulus_gpa": 13.037, "shear_modulus_gpa": 5.933, "electronic_dielectric_constant": 6.134, "hse06_gap_between_levels_at_gamma_ev": 1.081, "failures": [], "structure_from_the_learned_potential": {"cubic_cell_side_angstrom": 14.496, "positions_angstrom": {"Ge": [[0.108, 2.122, 14.251], [0.216, 1.813, 5.241], [2.979, 11.566, 2.24], [11.179, 1.885, 0.159], [3.222, 7.522, 8.432], [0.099, 2.268, 10.177], [8.649, 12.375, 3.839], [10.644, 5.86, 13.991], [13.63, 7.76, 4.608], [8.935, 4.733, 7.294], [11.939, 2.661, 7.957], [11.615, 8.269, 12.29], [7.608, 11.48, 10.228], [1.671, 13.654, 4.857], [5.603, 9.953, 7.751], [1.794, 7.908, 3.053], [1.965, 10.871, 7.37], [6.96, 8.809, 12.479], [1.16, 11.034, 10.992], [7.336, 8.974, 4.352], [2.83, 4.41, 9.517], [10.634, 11.222, 10.538], [7.478, 1.722, 13.709], [1.947, 11.493, 13.901], [5.732, 2.039, 10.886], [1.654, 4.027, 2.717], [10.338, 6.491, 5.18], [7.584, 7.222, 1.049], [5.505, 3.777, 7.439], [2.513, 2.187, 12.245], [13.811, 9.988, 9.773], [11.074, 10.296, 4.802], [8.807, 1.28, 2.073]], "Se": [[6.037, 2.802, 5.326], [12.363, 5.778, 4.26], [2.048, 9.506, 12.604], [14.136, 8.758, 2.53], [7.013, 5.266, 8.519], [4.887, 4.177, 3.777], [8.727, 4.789, 4.92], [7.92, 2.671, 11.6], [12.893, 4.84, 8.175], [12.109, 11.466, 3.017], [2.218, 1.085, 14.347], [0.788, 12.883, 12.411], [12.941, 0.479, 13.938], [12.841, 7.902, 10.302], [9.736, 8.521, 3.775], [1.355, 7.349, 5.33], [9.34, 0.23, 14.354], [12.454, 1.386, 9.952], [4.891, 7.67, 13.3], [3.569, 2.629, 2.533], [2.361, 6.527, 10.473], [11.439, 10.595, 12.7], [11.074, 3.646, 13.087], [0.771, 4.114, 4.913], [9.071, 9.637, 9.738], [10.965, 2.171, 2.503], [12.606, 7.185, 14.151], [5.268, 14.296, 11.574], [2.555, 12.065, 9.323], [2.608, 6.033, 1.829], [7.181, 8.49, 6.634], [10.051, 11.857, 1.964], [9.717, 11.866, 5.902], [0.498, 3.69, 8.316], [0.701, 8.988, 8.105], [9.467, 5.8, 1.532], [7.742, 0.084, 3.806], [3.586, 5.085, 7.178], [2.005, 0.891, 10.324], [9.586, 2.624, 8.16], [10.394, 6.605, 7.579], [5.628, 0.274, 13.85], [6.436, 12.116, 8.25], [14.077, 3.606, 1.486], [12.365, 11.695, 8.984], [9.667, 6.884, 12.08], [0.187, 0.321, 3.388], [0.764, 11.764, 1.447], [3.648, 9.311, 2.639], [12.555, 9.193, 6.226], [6.659, 11.108, 3.578], [7.243, 2.88, 1.266], [6.254, 11.157, 12.106], [3.725, 13.198, 3.789], [5.376, 1.695, 8.593], [1.959, 0.815, 6.522], [0.512, 11.764, 5.689], [12.451, 1.481, 5.967], [8.009, 9.324, 0.215], [6.235, 5.924, 14.084], [4.427, 3.563, 12.186], [4.125, 11.978, 0.189], [0.456, 3.605, 12.275], [3.862, 10.148, 6.156], [9.284, 13.16, 10.631], [6.396, 7.186, 3.145], [5.097, 8.641, 9.608]]}}, "structure_relaxed_by_dft": {"cubic_cell_side_angstrom": 14.566, "positions_angstrom": {"Ge": [[0.324, 2.47, 14.512], [0.192, 1.842, 5.192], [3.036, 11.597, 2.382], [11.349, 2.044, 14.555], [3.128, 7.526, 8.54], [14.125, 2.56, 10.55], [8.697, 12.379, 3.767], [10.591, 5.979, 14.104], [13.682, 7.849, 4.708], [9.021, 4.697, 7.288], [12.097, 2.578, 7.754], [11.689, 8.388, 12.463], [7.546, 11.431, 10.365], [1.64, 13.706, 4.929], [5.526, 9.987, 7.837], [1.81, 7.989, 3.216], [1.882, 10.959, 7.429], [6.825, 8.636, 12.519], [1.199, 11.26, 11.088], [7.358, 9.002, 4.445], [2.773, 4.384, 9.457], [10.612, 11.267, 10.616], [7.607, 1.516, 13.491], [2.135, 11.569, 14.008], [5.716, 1.871, 10.792], [1.725, 4.124, 2.871], [10.372, 6.524, 5.184], [7.491, 7.251, 1.085], [5.497, 3.769, 7.415], [2.507, 2.386, 12.449], [13.889, 10.144, 9.958], [11.124, 10.293, 4.827], [8.915, 1.239, 1.839]], "Se": [[6.088, 2.744, 5.329], [12.416, 5.893, 4.227], [2.159, 9.649, 12.586], [14.262, 8.948, 2.693], [7.077, 5.149, 8.537], [5.137, 4.131, 3.669], [8.796, 4.797, 4.899], [7.987, 2.458, 11.38], [13.086, 4.749, 8.075], [12.119, 11.4, 2.969], [2.287, 1.14, 14.538], [1.155, 13.128, 12.539], [13.246, 0.847, 13.853], [13.017, 8.018, 10.542], [9.737, 8.543, 3.791], [1.317, 7.401, 5.478], [9.607, 0.23, 14.251], [12.804, 0.892, 9.201], [4.705, 7.761, 13.532], [3.665, 2.762, 2.415], [2.21, 6.474, 10.515], [11.455, 10.722, 12.8], [11.117, 3.853, 13.082], [0.956, 4.12, 5.093], [9.084, 9.631, 9.848], [11.011, 2.227, 2.349], [12.504, 7.361, 14.446], [5.406, 14.15, 11.39], [2.385, 12.325, 9.283], [2.568, 6.145, 1.93], [7.056, 8.478, 6.707], [10.028, 11.621, 1.934], [9.763, 11.929, 5.854], [0.549, 3.515, 8.415], [0.681, 9.081, 8.286], [9.334, 5.735, 1.508], [7.742, 0.001, 3.486], [3.682, 5.236, 7.178], [1.718, 1.196, 10.617], [9.747, 2.638, 8.134], [10.423, 6.633, 7.556], [5.833, 14.551, 13.658], [6.436, 12.107, 8.348], [14.165, 3.483, 1.924], [12.353, 11.73, 9.07], [9.767, 7.009, 12.132], [0.338, 0.34, 3.335], [0.866, 11.793, 1.457], [3.694, 9.33, 2.765], [12.6, 9.269, 6.333], [6.673, 11.14, 3.648], [7.268, 2.713, 0.955], [6.19, 11.069, 12.213], [3.746, 13.236, 3.945], [5.238, 1.654, 8.501], [1.732, 0.746, 6.662], [0.462, 11.777, 5.682], [12.413, 1.762, 5.548], [7.933, 9.316, 0.208], [6.05, 5.974, 14.261], [4.628, 3.425, 12.214], [4.29, 11.921, 0.379], [1.065, 4.191, 13.066], [3.792, 10.227, 6.24], [9.2, 13.158, 10.718], [6.409, 7.219, 3.242], [4.996, 8.676, 9.69]]}}, "run_times": ["melt and quench on a learned NEP in LAMMPS, and an anneal on PET-MAD-S 1.6, 6 runs (100 atoms): 841 to 911 s each on 4 vCPUs (AMD EPYC).", "r²SCAN+rVV10 relaxation in VASP, 6 runs (100 atoms): 719 to 3,227 s each on 16 vCPUs (AMD EPYC, Intel Xeon).", "r²SCAN response to a field in VASP, 4 runs (100 atoms): 1,392 to 2,460 s each on 16 vCPUs (AMD EPYC).", "r²SCAN+rVV10 force constants in VASP, 4 runs (100 atoms): 354 to 859 s each on 16 vCPUs (AMD EPYC, Intel Xeon).", "r²SCAN+rVV10 elastic constants in VASP, 6 runs (100 atoms): 725 to 1,510 s each on 16 vCPUs (AMD EPYC, Intel Xeon).", "HSE06 levels in VASP, 4 runs (100 atoms): 120 to 255 s each on 16 vCPUs (AMD EPYC).", "r²SCAN optical spectrum in VASP, 4 runs (100 atoms): 504 to 810 s each on 16 vCPUs (AMD EPYC, Intel Xeon)."]}